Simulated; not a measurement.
{"formula": "TiAuSn", "space_group": "P6_3mc", "property": "Mössbauer parameters", "of": {"nucleus": "197Au"}, "method": {"name": "r²SCAN", "program": "dft", "known_error": "Those of linear gold(I) were 11 to 38% too small, and those of square-planar gold(III) up to 1.9 mm/s off, most of all where the measured one is near zero. These runs use the DFT code's usual PAW data, as the ground state did."}, "notes": ["The hyperfine field rests on the calculated magnetic order, leaves out its orbital and dipolar parts, which can be as large, and isn't given as a value. It has hardly been tested at this nucleus, and may be several times off.", "Spin–orbit coupling is left out, which can move the gradients at and beside Au and Sn. In our tests it moved some heavy elements' by next to nothing, and Bi's in Bi₂Se₃ by over half.", "The gradients are those of the magnetic state, whose order, uneven filling of the orbitals or slight distortion can give a site a gradient or an asymmetry that the structure's symmetry forbids.", "The line was fitted to shifts from −1.47 to +2.45 mm/s, so one outside that range may be further off.", "The remaining notes are on the crystal's structure and ground state.", "r²SCAN puts grey tin, the reference for Sn, about 0.1 eV per atom too far below white tin, the metal (against the real difference in Mehl et al., arXiv:2010.07168). So a metal's formation energy can be about 0.1 eV too high for each Sn atom, as our fit to measured intermetallics also finds, with a wide scatter. That changes its energy above the hull only where elemental Sn is a competing phase.", "r²SCAN can give a metal moments that are too large, or that the real one lacks, and can choose the wrong order."], "caution": "The crystal's structure or ground state is in some doubt; see the notes after the results.", "values": {"sites": {"Au": {"isomer_shift_mm_per_s": null, "quadrupole_splitting_mm_per_s": 0.64, "Vzz_1e21_V_per_m2": 6.01, "asymmetry": 0.25, "Vzz_axis": "towards a neighbouring Sn", "contact_hyperfine_field_T": null}}}, "structure": {"cell": {"a": 4.566, "c": 6.536}, "sites": [["Ti", "2a", 0, 0, 0], ["Au", "2b", "1/3", "2/3", 0.1857], ["Sn", "2b", "1/3", "2/3", 0.7645]], "relaxed_in": "r²SCAN", "starting_structure": "a guess, made by putting other elements into a known structure and scaling its cell"}, "ground_state": {"method": "r²SCAN", "program": "dft", "energy_above_hull_meV_per_atom": 112, "magnetic_order": "antiferromagnetic"}, "notes_on_the_results": {"notes": ["The parameters are for atoms at rest. Velocities are for the γ ray of 77.3 keV. The splitting has the sign of eQVzz, for the ground level's tabulated quadrupole moment Q of +547 mb (Stone, IAEA, INDC(NDS)-0833, 2021).", "At Au the isomer shift comes out as +3.17 mm/s.", "At Au the calculation gives a contact hyperfine field of size 8.4 T.", "By Löwdin's projections in the DFT code, Au's d orbitals hold 9.60 electrons, and dxy + dx²−y² − (dxz + dyz)/2 − dz² is −0.06, with z along the axis of Vzz. These counts move charge from anions to cations, so they compare only between sites with like neighbours, and to about 0.03 electron. A positive imbalance makes Vzz more positive, but uneven p orbitals, which aren't counted, often outweigh it.", "The isomer shift is against a source in Pt, from the density at the nucleus by a straight line that is fitted to the measured shifts of 12 sites. It misses those by nearly a fifth of their range, so the shift isn't given as a value.", "The remaining notes are on the crystal's structure and ground state.", "In its magnetic order, a distortion strains the crystal by up to 0.5% and shifts atoms by up to 0.01 Å, which is averaged out in the structure that is given."]}, "run_times": {"this_property": ["r²SCAN single point with electric field gradients (12 atoms, 840 k-points, spin-polarised): 2.4 min on 16 vCPUs (Intel Xeon).", "r²SCAN single point with electric field gradients on a coarser k-mesh as a check (12 atoms, 400 k-points, spin-polarised): 6.2 min on 4 vCPUs (Intel Xeon).", "r²SCAN single point (12 atoms, 400 k-points, spin-polarised): 57 s on 16 vCPUs (AMD EPYC).", "Together these used 78 vCPU-minutes."]}}